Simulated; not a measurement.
{"formula": "CuPS4", "space_group": "C2/c", "property": "relaxed structure and formation energy", "method": {"name": "r²SCAN+rVV10", "program": "dft", "known_error": "On crystals of molecules or chains in our tests, it missed measured formation enthalpies by 0.07 eV per atom and volumes by 3% on average. Its competing phases and elements may have used any of our builds. Put on one zero, their energies agreed within 0.13 meV per atom in nine of ten, but about one magnetic run in fifty ended in another state."}, "notes": ["The hull is built from a list of measured and predicted phases of these elements, in the same method. Most of those were relaxed by a learned potential and then loosely by DFT, which in a few left the potential's cell as it was.", "In our tests the cohesive energies of 22 transition metals missed by 0.4 eV per atom on average, and a compound carries its elements' errors in proportion.", "A label such as S1 counts that element's sites, in the structure's order.", "Through its 4 S, Cu shares edges with 2 P. Through its 4 S, P shares edges with 2 Cu.", "The formation energy is relative to fcc Cu, black P (measured enthalpies usually start from red P or else from white P, which lies higher) and orthorhombic S₈.", "r²SCAN+rVV10 puts Cu's and Ag's filled d levels too high, so such a compound's gap is typically 0.6 to 1.1 eV too narrow, and can close."], "caution": "Some of these results are doubtful; see the notes after them.", "structure": {"cell": {"a": 12.118, "b": 8.934, "c": 5.572, "beta": 106.93}, "sites": [["Cu", "4c", 0.25, 0.25, 0], ["P", "4e", 0, 0.7483, 0.25], ["S", "8f", 0.0986, 0.3687, 0.0508], ["S", "8f", 0.1305, 0.1342, 0.6752]], "relaxed_in": "r²SCAN+rVV10", "before_relaxation": {"source": "a guess, made by putting other elements into another crystal's structure, and relaxing or resizing it with learned potentials", "space_group": "P-1", "cell": {"a": 6.465, "b": 7.474, "c": 8.299, "alpha": 82.63, "beta": 81.1, "gamma": 73.11}, "sites": [["Cu", "1a", 0, 0, 0], ["Cu", "1h", 0.5, 0.5, 0.5], ["P", "2i", 0.2467, 0.7537, 0.7451], ["S", "2i", 0.0207, 0.02, 0.2598], ["S", "2i", 0.2097, 0.5121, 0.6803], ["S", "2i", 0.29, 0.7562, 0.9828], ["S", "2i", 0.4892, 0.2334, 0.4202]]}}, "values": {"formation_energy_eV_per_atom": -0.203, "energy_above_hull_meV_per_atom": 51, "cohesive_energy_eV_per_atom": 3.53, "band_gap_eV": 0.96, "gap_is_direct": false, "least_direct_gap_eV": 1.1, "density_g_per_cm3": 2.56, "volume_Å3_per_atom": 24.05, "magnetic_order": "none", "dimensions_of_bonding": 1, "is_polar": false, "nearest_neighbours_Å": {"P–S": 2.04, "Cu–S": 2.21}, "neighbours": {"Cu": "4 S (2 at 2.21 and 2 at 2.22 Å) [CuS₄ square]", "P": "4 S at 2.04 Å", "S1": "1 P at 2.04 Å and 1 Cu at 2.21 Å (P–S–Cu 88°)", "S2": "1 P at 2.04 Å and 1 Cu at 2.22 Å (P–S–Cu 87°)"}, "lowest_mixture_of_other_formulas": [{"formula": "P2S7", "space_group": "P-1", "share_of_atoms": 0.5, "formation_energy_eV_per_atom": -0.174, "structure_is_from": "the Materials Project"}, {"formula": "Cu3PS4", "space_group": "Pmn2_1", "share_of_atoms": 0.444, "formation_energy_eV_per_atom": -0.376, "structure_is_from": "the Materials Project"}, {"formula": "S", "share_of_atoms": 0.056}], "energy_above_that_mixture_meV_per_atom": 51}, "notes_on_the_results": {"notes": ["DFT reaches this structure both by itself and after a learned potential has taken the relaxation's first steps. No distortion of lower symmetry was looked for, except any that an order of spins or orbitals brings, so the crystal may be unstable against one.", "The crystal's relaxation began in space group P-1 with 12 atoms in the primitive cell, and ended within 0.03 Å of the higher symmetry of space group C2/c.", "The strongest bonds, judged by their lengths, form chains, and the shortest contact between those is S–S at 3.28 Å.", "Learned potentials relaxed some other structures of this formula and put them higher, and DFT didn't calculate them, so one may still be lower.", "No moments survive from a start with parallel spins.", "The band gap is indirect, from a point near k = (0.7, 0, −0.55) to Γ. The least direct gap lies at a point near k = (0.02, 0, −0.24). Here k is in the reciprocal axes of the conventional cell."]}, "run_times": {"relaxation_and_ground_state": ["The learned potential PET-MAD, first guess at the structure, which DFT may not use (12 atoms): 13 s on 4 vCPUs (AMD EPYC).", "r²SCAN+rVV10 single point, 3 runs (12 atoms): from 8 s (36 k-points, spin-polarised) to 12 s (192 k-points) on 16 vCPUs (AMD EPYC), summing to 31 s.", "r²SCAN+rVV10 relaxation, 6 runs (12 atoms): from 7 s (36 k-points, 2 steps) to 18 s (72 k-points, 6 steps) on 16 vCPUs (AMD EPYC), summing to 79 s.", "r²SCAN+rVV10 single point with band energies, 3 runs (12 atoms, 80 k-points): from 9 s (bands at 45 k-points) to 13 s (bands at 245 k-points) on 16 vCPUs (AMD EPYC), summing to 31 s.", "Together these used 38 vCPU-minutes."]}}